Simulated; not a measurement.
{"material": "amorphous SiO₂/largely crystalline HfO₂ with an oxide layer of 75% Mo and 25% Ba", "family": "dipole layers between amorphous silica and largely crystalline hafnia", "design": {"dopant": "Mo", "codopant": "Ba", "share": 25}, "added_cations_1e14_per_cm2": {"Ba": 1.81, "Mo": 5.44}, "method": "Learned potentials made this structure. NEP89 quenched the two films, and PET-MAD relaxed them, and then, with every mass set to 25 u, melted the middle of the stack at 5000 K, held it at 3200 K for 4.5 ps, cooled it to 1400 K in 9 ps and then to 100 K, and relaxed it. r²SCAN at 500 eV (PAW, Γ point, dipole correction) then relaxed it for up to 12 steps, towards 0.12 eV/Å. Atoms tagged 0 stayed where the potentials put them, and those tagged 2 moved as one body. The undoped stacks' and crystalline oxides' values were calculated beforehand in the DFT code, with the same PAW files. A threshold shift is the vacuum step of a blank, which is the same stack with a layer of HfO₂, less this stack's.", "check_against_measurements": "This method missed its check: for six elements, differences between mean shifts were 0.32 V off, where 0.25 was allowed and predicting no change gives 0.44. That supports a large change's direction, and not its size. The other quantities are unchecked. No measured shift was compared for Ba. No measured shift was compared for Mo.", "limits": "There is no silicon channel, gate metal or fixed charge, and the layer was put at the interface by hand. The potentials have no explicit long-range electrostatics. PET-MAD's energies favour large dipoles more than r²SCAN's do, so it probably exaggerates differences between layers. The slab's free faces can set its gap. The melt's height is fixed by an assumed volume for each oxide, which the added thickness mostly repeats.", "note": "This is one small glass. Its step scatters from glass to glass by 0.6 to 1.2 V, depending on the layer, so only the mean of many is a prediction. A state's shares are as the DFT code divides it among the atoms, and another division would give other shares.", "zero_of_the_shifts": "The blank only adds HfO₂ to HfO₂, which should shift nothing, yet its vacuum step lies 0.26 ± 0.05 V from that of the stack with no layer, for an unknown cause. So the zero of these shifts is unsure by about that much, and those from the blank were mostly more negative than the measured ones.", "threshold_shift_of_all_cells_V": {"mean": -0.727, "standard_error": 0.089, "cells": 125, "mean_from_the_stack_with_no_layer": -0.458}, "r2SCAN": {"vacuum_step_hafnia_less_silica_eV": -1.507, "slab_gap_eV": 2.431, "highest_filled_state_shares": {"Si": 0.04, "O": 0.94, "Hf": 0.0, "Ba": 0.01, "Mo": 0.01}, "lowest_empty_state_shares": {"Si": 0.01, "O": 0.33, "Hf": 0.01, "Ba": 0.0, "Mo": 0.64}, "threshold_shift_V": -0.895, "largest_force_left_eV_per_angstrom": 0.094, "dopants": {"Ba": {"effective_coordination_number": 6.51, "oxygen_bond_angstrom": 2.678, "share_of_its_oxygens_on_Si": 0.14, "share_of_its_oxygens_on_Hf": 0.71}, "Mo": {"effective_coordination_number": 3.92, "oxygen_bond_angstrom": 1.787, "share_of_its_oxygens_on_Si": 0.32, "share_of_its_oxygens_on_Hf": 0.28}}, "Si_O_Si_bridges": 43, "oxygens_on_one_Si": 10, "O_O_bonds": 0}, "structure_from_the_learned_potentials": {"cell_angstrom": [10.5, 10.5, 31.0], "elements": "Si O O O O O Si Si Si O O Si O O O O Si O Si O O Si Si O O O Si O O Si O O Si Si O Si O Si O O Si Si Si O O O O O Si O O O O O O O O O Si O O O Si O Si O Si O O O Si O Hf Hf Hf O O O O O O O O O O O O Hf Hf Hf O O Hf Hf Hf O Hf Hf O Hf Hf O O O O O Hf O O O Hf Hf O Hf O O O Hf O Hf O O O O O O O O Hf O O O O O O Hf Hf Hf O Hf O O O O Ba O Mo O O O O Mo O O O O O O Mo O Ba O O O Mo Mo O O O Mo O O", "tags": "1110001011101001010110000001010001111000110010010101001010110110100101012222112221122111111211222121212111221111211122122111122222122121222111221111111111111111111111111111", "positions_angstrom": [[9.416, 9.101, 13.701], [1.492, 3.843, 12.121], [4.511, 9.863, 10.129], [1.648, 9.165, 5.853], [3.771, 7.743, 5.475], [7.476, 1.032, 6.116], [1.406, 2.649, 13.226], [8.667, 5.42, 8.529], [4.34, 9.134, 13.741], [6.298, 6.29, 11.88], [3.686, 5.268, 11.503], [5.131, 8.196, 6.262], [0.033, 9.367, 12.563], [7.151, 5.95, 8.409], [3.136, 3.356, 7.418], [3.417, 7.568, 10.102], [9.757, 3.975, 6.507], [5.914, 3.903, 11.268], [4.71, 3.02, 7.39], [3.589, 2.724, 11.021], [1.991, 4.327, 9.594], [0.182, 9.459, 6.469], [2.316, 7.725, 6.171], [6.136, 0.165, 8.138], [9.752, 8.157, 6.132], [8.655, 4.036, 7.695], [6.038, 0.501, 6.578], [3.763, 8.401, 12.411], [9.465, 2.635, 5.702], [2.664, 4.08, 11.046], [4.958, 1.707, 6.452], [1.26, 6.576, 5.752], [10.224, 6.617, 6.317], [3.454, 8.944, 10.938], [3.394, 9.73, 17.143], [5.134, 2.706, 10.517], [7.11, 0.501, 15.828], [5.891, 5.716, 7.42], [1.317, 1.88, 8.72], [0.708, 3.971, 7.224], [5.955, 0.006, 9.804], [5.192, 5.117, 12.106], [0.189, 0.71, 8.879], [9.818, 6.382, 7.888], [7.62, 1.055, 13.164], [0.458, 9.828, 8.045], [9.933, 0.17, 5.753], [5.972, 1.376, 10.708], [9.016, 1.282, 6.469], [8.568, 4.728, 12.956], [6.062, 6.858, 6.246], [10.36, 0.434, 10.418], [9.345, 1.273, 8.09], [4.539, 5.926, 8.312], [2.075, 9.771, 10.947], [2.402, 7.455, 7.781], [9.464, 10.44, 14.662], [9.585, 5.311, 5.578], [0.794, 10.44, 11.655], [2.877, 2.604, 13.966], [4.741, 8.423, 7.833], [5.46, 10.139, 13.078], [8.191, 0.97, 14.706], [5.104, 2.772, 8.935], [6.964, 10.177, 12.473], [5.697, 9.625, 5.756], [1.774, 3.389, 8.289], [1.18, 1.229, 12.533], [5.662, 4.224, 6.82], [4.806, 8.23, 14.915], [3.788, 7.325, 8.588], [7.039, 9.794, 10.838], [4.445, 4.56, 25.085], [7.945, 9.812, 25.103], [6.194, 1.895, 23.988], [7.945, 0.78, 23.711], [2.766, 7.164, 21.833], [6.271, 2.591, 21.792], [6.196, 8.518, 25.472], [4.446, 3.307, 23.5], [7.948, 8.562, 23.518], [9.773, 6.692, 17.786], [4.925, 2.851, 15.962], [6.192, 5.707, 25.518], [6.191, 0.461, 25.524], [4.931, 10.405, 20.78], [7.66, 5.13, 20.111], [0.926, 8.577, 21.275], [4.304, 8.666, 21.39], [2.987, 6.236, 19.92], [6.218, 7.802, 21.818], [4.445, 0.779, 23.703], [9.494, 6.233, 19.789], [0.959, 3.182, 21.352], [4.444, 9.814, 25.1], [0.944, 0.781, 23.704], [0.944, 4.561, 25.091], [8.15, 3.542, 21.293], [4.447, 8.559, 23.517], [7.579, 1.7, 17.422], [7.943, 4.559, 25.089], [5.012, 5.246, 20.655], [2.694, 0.464, 25.521], [8.083, 2.276, 19.693], [8.509, 4.776, 16.438], [2.45, 4.467, 20.813], [2.696, 7.15, 23.998], [9.691, 3.268, 25.464], [9.61, 2.123, 21.873], [3.023, 4.837, 15.768], [4.231, 3.523, 21.412], [9.601, 0.699, 20.166], [9.698, 8.52, 25.474], [8.03, 8.657, 21.44], [6.569, 6.397, 18.083], [1.709, 1.146, 16.343], [7.945, 6.035, 23.705], [9.694, 1.898, 23.992], [8.612, 8.091, 19.557], [9.696, 7.151, 23.999], [2.696, 5.708, 25.518], [4.076, 7.846, 19.593], [9.85, 9.824, 21.683], [9.593, 7.214, 21.764], [2.699, 2.176, 21.903], [2.696, 3.268, 25.456], [0.94, 3.308, 23.506], [9.696, 0.463, 25.525], [2.695, 1.897, 23.987], [7.944, 3.308, 23.503], [1.028, 6.928, 19.843], [9.694, 5.708, 25.518], [0.946, 6.032, 23.704], [9.98, 4.547, 20.93], [0.945, 8.558, 23.517], [9.814, 8.853, 17.938], [0.944, 9.815, 25.099], [6.195, 7.15, 23.997], [6.193, 3.266, 25.458], [6.148, 1.238, 20.153], [0.454, 9.663, 19.446], [7.643, 10.462, 20.728], [4.446, 6.033, 23.7], [2.695, 8.52, 25.471], [5.844, 8.742, 17.043], [0.3, 3.452, 17.17], [8.889, 6.713, 15.832], [0.654, 1.962, 19.854], [6.522, 3.609, 18.031], [8.4, 8.37, 16.555], [8.599, 2.348, 15.548], [9.974, 3.898, 15.767], [8.968, 0.314, 18.124], [4.115, 5.292, 18.357], [0.003, 5.553, 15.284], [6.104, 0.755, 18.23], [0.264, 2.994, 14.279], [9.079, 7.152, 11.846], [3.982, 3.77, 14.89], [4.591, 2.55, 19.791], [2.795, 0.743, 19.22], [5.06, 4.704, 13.669], [7.421, 6.524, 15.036], [9.789, 7.744, 14.494], [8.142, 5.773, 11.698], [2.172, 10.058, 15.961], [0.796, 9.002, 16.511], [2.982, 10.014, 14.291], [2.5, 9.692, 21.342], [5.85, 5.044, 18.837], [7.89, 9.024, 13.15], [8.855, 5.083, 10.1]]}, "structure_after_r2SCAN": {"cell_angstrom": [10.5, 10.5, 31.0], "elements": "Si O O O O O Si Si Si O O Si O O O O Si O Si O O Si Si O O O Si O O Si O O Si Si O Si O Si O O Si Si Si O O O O O Si O O O O O O O O O Si O O O Si O Si O Si O O O Si O Hf Hf Hf O O O O O O O O O O O O Hf Hf Hf O O Hf Hf Hf O Hf Hf O Hf Hf O O O O O Hf O O O Hf Hf O Hf O O O Hf O Hf O O O O O O O O Hf O O O O O O Hf Hf Hf O Hf O O O O Ba O Mo O O O O Mo O O O O O O Mo O Ba O O O Mo Mo O O O Mo O O", "tags": "1110001011101001010110000001010001111000110010010101001010110110100101012222112221122111111211222121212111221111211122122111122222122121222111221111111111111111111111111111", "positions_angstrom": [[9.58, 9.112, 13.698], [1.581, 3.854, 12.132], [4.645, 9.822, 10.158], [1.648, 9.165, 5.853], [3.771, 7.743, 5.475], [7.476, 1.032, 6.116], [1.573, 2.637, 13.21], [8.667, 5.42, 8.529], [4.532, 9.151, 13.735], [6.389, 6.297, 11.882], [3.759, 5.289, 11.478], [5.131, 8.196, 6.262], [0.179, 9.343, 12.539], [7.151, 5.95, 8.409], [3.136, 3.356, 7.418], [3.445, 7.58, 10.108], [9.757, 3.975, 6.507], [5.975, 3.924, 11.234], [4.71, 3.02, 7.39], [3.65, 2.74, 11.027], [2.023, 4.324, 9.595], [0.182, 9.459, 6.469], [2.316, 7.725, 6.171], [6.136, 0.165, 8.138], [9.752, 8.157, 6.132], [8.655, 4.036, 7.695], [6.038, 0.501, 6.578], [3.902, 8.412, 12.428], [9.465, 2.635, 5.702], [2.732, 4.099, 11.036], [4.958, 1.707, 6.452], [1.26, 6.576, 5.752], [10.224, 6.617, 6.317], [3.559, 8.941, 10.96], [3.628, 9.713, 17.163], [5.188, 2.716, 10.509], [7.323, 0.542, 15.84], [5.891, 5.716, 7.42], [1.317, 1.88, 8.72], [0.708, 3.971, 7.224], [6.05, 0.017, 9.812], [5.265, 5.137, 12.086], [0.189, 0.71, 8.879], [9.818, 6.382, 7.888], [7.785, 1.083, 13.16], [0.458, 9.828, 8.045], [9.933, 0.17, 5.753], [6.037, 1.395, 10.697], [9.016, 1.282, 6.469], [8.616, 4.631, 12.971], [6.062, 6.858, 6.246], [10.426, 0.418, 10.426], [9.345, 1.273, 8.09], [4.539, 5.926, 8.312], [2.207, 9.811, 10.945], [2.402, 7.455, 7.781], [9.644, 10.472, 14.63], [9.585, 5.311, 5.578], [0.903, 10.442, 11.636], [3.065, 2.576, 13.898], [4.741, 8.423, 7.833], [5.627, 10.164, 13.051], [8.376, 1.008, 14.698], [5.104, 2.772, 8.935], [7.136, 10.206, 12.463], [5.697, 9.625, 5.756], [1.774, 3.389, 8.289], [1.282, 1.232, 12.516], [5.662, 4.224, 6.82], [5.027, 8.25, 14.897], [3.788, 7.325, 8.588], [7.192, 9.853, 10.82], [4.769, 4.672, 25.076], [8.269, 9.925, 25.094], [6.519, 2.008, 23.979], [8.269, 0.893, 23.702], [3.085, 7.245, 21.81], [6.591, 2.67, 21.787], [6.521, 8.63, 25.463], [4.77, 3.419, 23.491], [8.273, 8.674, 23.509], [10.035, 6.737, 17.786], [5.13, 2.809, 15.931], [6.517, 5.819, 25.509], [6.516, 0.574, 25.515], [5.241, 10.468, 20.761], [7.968, 5.182, 20.083], [1.242, 8.669, 21.25], [4.627, 8.725, 21.367], [3.271, 6.319, 19.889], [6.541, 7.888, 21.822], [4.769, 0.892, 23.694], [9.784, 6.302, 19.791], [1.281, 3.271, 21.342], [4.769, 9.926, 25.091], [1.269, 0.893, 23.695], [1.269, 4.674, 25.082], [8.472, 3.615, 21.271], [4.771, 8.672, 23.508], [7.842, 1.766, 17.418], [8.268, 4.672, 25.08], [5.334, 5.333, 20.636], [3.019, 0.576, 25.512], [8.394, 2.359, 19.669], [8.735, 4.829, 16.434], [2.767, 4.552, 20.787], [3.021, 7.262, 23.988], [10.016, 3.38, 25.455], [9.933, 2.214, 21.862], [3.161, 4.719, 15.802], [4.547, 3.615, 21.402], [9.923, 0.787, 20.14], [10.022, 8.632, 25.465], [8.345, 8.754, 21.435], [6.84, 6.441, 18.049], [1.99, 1.179, 16.381], [8.27, 6.148, 23.696], [10.018, 2.011, 23.983], [8.893, 8.162, 19.555], [10.021, 7.263, 23.99], [3.021, 5.821, 25.509], [4.406, 7.902, 19.569], [10.171, 9.917, 21.664], [9.912, 7.308, 21.757], [3.021, 2.276, 21.893], [3.02, 3.38, 25.447], [1.264, 3.42, 23.497], [10.02, 0.575, 25.516], [3.019, 2.009, 23.978], [8.269, 3.42, 23.494], [1.329, 7.01, 19.816], [10.019, 5.82, 25.509], [1.271, 6.145, 23.695], [10.296, 4.628, 20.918], [1.27, 8.671, 23.508], [10.063, 8.926, 17.94], [1.269, 9.927, 25.09], [6.52, 7.263, 23.988], [6.518, 3.378, 25.448], [6.459, 1.305, 20.167], [0.752, 9.737, 19.419], [7.965, 10.555, 20.736], [4.77, 6.145, 23.691], [3.019, 8.633, 25.462], [6.094, 8.796, 17.028], [0.511, 3.504, 17.169], [9.106, 6.745, 15.855], [0.979, 2.045, 19.847], [6.809, 3.663, 17.998], [8.645, 8.417, 16.579], [8.802, 2.392, 15.529], [10.196, 3.938, 15.755], [9.249, 0.377, 18.12], [4.393, 5.329, 18.34], [0.21, 5.579, 15.238], [6.386, 0.822, 18.246], [0.493, 2.979, 14.326], [9.197, 7.065, 11.972], [4.15, 3.715, 14.883], [4.921, 2.649, 19.787], [3.119, 0.84, 19.196], [5.149, 4.716, 13.647], [7.633, 6.59, 15.066], [9.982, 7.775, 14.502], [8.223, 5.726, 11.745], [2.418, 10.082, 15.984], [1.017, 9.046, 16.476], [3.201, 10.048, 14.307], [2.821, 9.767, 21.312], [6.128, 5.095, 18.819], [8.055, 9.048, 13.14], [8.88, 5.102, 10.098]]}, "run_times": ["melt and quench of 2 cells with the learned potential PET-MAD, 64 runs (172 atoms): 2,215 to 5,011 s each on 4 vCPUs (AMD EPYC, Intel Xeon).", "r²SCAN relaxation, 128 runs (172 atoms): 112 to 2,247 s each on 16 vCPUs (AMD EPYC, Intel Xeon).", "HSE06 single point, 4 runs (172 atoms): 556 to 752 s each on 16 vCPUs (AMD EPYC, Intel Xeon)."]}